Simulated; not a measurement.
{"formula": "SiAsSe3", "space_group": "R-3", "property": "surface energy and band edges", "of": {"face": "(0 0 0 1)", "termination": "3 Se, with Si at 0.78 Å beneath it as cut"}, "method": {"name": "r²SCAN+rVV10 on a slab, with HSE06 for the band edges that are marked so", "program": "dft", "known_error": "In our tests on ten faces, ionisation energies were on average 0.4 eV off in HSE06 and 0.8 in r²SCAN, and up to 1.1 and 1.7 too low (MgO), and seven faces' affinities 0.3 and 0.4 eV off on average, and up to 0.9 and 1.2; the surface energy is untested."}, "notes": ["Layers, chains or molecules can stay where the learned potential left them, with forces under the limit, so the outer atoms' moves are unsure.", "The cut breaks no bond between nearest neighbours.", "The slab is bare and stoichiometric. A learned potential (PET-OMat) chose its cut and starting positions, from which r²SCAN+rVV10 relaxed it, with its middle held. A reconstruction may have been missed.", "The remaining notes are on the crystal's structure and ground state.", "The gap in r²SCAN+rVV10 is typically 20 to 30% too narrow, by our tests."], "caution": "The crystal's structure or ground state is in some doubt; see the notes after the results.", "values": {"surface_energy_J_per_m2": 0.12, "cleavage_energy_meV_per_A2": 15.1, "ionisation_energy_eV": 5.32, "electron_affinity_eV": 3.96, "ionisation_energy_hse06_eV": 5.51, "electron_affinity_hse06_eV": 3.74, "gap_at_face_eV": 1.37, "tensile_surface_stress_averaged_over_directions_N_per_m": 0.0, "outer_atoms_move_out_from_slab_middle_A": {"Se": 0.12}}, "structure": {"cell": {"a": 6.425, "c": 21.658}, "sites": [["As", "6c", 0, 0, 0.1943], ["Si", "6c", 0, 0, 0.447], ["Se", "18f", -0.0115, 0.3287, 0.5893]], "relaxed_in": "r²SCAN+rVV10", "starting_structure": "a guess, made by putting other elements into a known structure and scaling its cell", "slab": {"atoms": 30, "thickness_A": 21.7, "surface_cell": {"a": 6.43, "b": 6.43, "gamma": 120.0}}}, "ground_state": {"method": "r²SCAN+rVV10", "program": "dft", "energy_above_hull_meV_per_atom": 66, "magnetic_order": "none"}, "notes_on_the_results": {"notes": ["The remaining notes are on the crystal's structure and ground state.", "The crystal's relaxation moved far from the starting structure."]}, "run_times": {"this_property": ["The learned potential PET-OMat, first guess at the structure, which DFT may not use (10 atoms): 9 s on 4 vCPUs (AMD EPYC).", "The learned potential PET-OMat, screening and relaxations of candidate slabs, 3 runs (at most 128 atoms): from 71 s (1 face) to 2.8 min (14 faces) on 16 vCPUs, summing to 5.5 min.", "r²SCAN+rVV10 relaxation in a fixed cell, 6 runs (cell with vacuum): from 10 s (20 atoms, 9 k-points, 6 steps) to 1.7 min (60 atoms, 6 k-points, 9 steps) on 16 vCPUs (AMD EPYC), summing to 5.0 min.", "r²SCAN+rVV10 single point, 5 runs: from 8 s (10 atoms, 4×4×4 k-mesh) to 21 s (10 atoms, 72 k-points) on 4 vCPUs (AMD EPYC), summing to 76 s.", "r²SCAN+rVV10 single point, 7 runs (cell with vacuum): from 9 s (30 atoms, 16 k-points) to 71 s (80 atoms, 8 k-points) on 16 vCPUs (AMD EPYC), summing to 4.0 min.", "r²SCAN+rVV10 single point with band energies, 3 runs (cell with vacuum): from 16 s (30 atoms, 16 k-points, bands at 8 k-points) to 2.6 min (80 atoms, 8 k-points, bands at 17 k-points) on 16 vCPUs (AMD EPYC), summing to 4.5 min.", "r²SCAN+rVV10 single point with band energies, 2 runs (10 atoms, bands at 1 k-point): 7 s (32 k-points) and 11 s (81 k-points) on 4 vCPUs (AMD EPYC).", "HSE06 single point with band energies (10 atoms, 81 k-points, bands at 5 k-points): 29 s on 16 vCPUs (AMD EPYC).", "HSE06 single point, 3 runs (cell with vacuum): from 17 s (20 atoms, 4 k-points) to 65 s (50 atoms, 2 k-points) on 16 vCPUs (AMD EPYC), summing to 2.1 min.", "Together these used 5.9 vCPU-hours.", "These runs were for 3 cuts of its faces together."]}}